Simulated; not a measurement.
{"formula": "Ca2MnWO6", "space_group": "P2_1/c", "property": "magnetic ground state among collinear orders", "method": {"name": "r²SCAN+U (U = 1.7 eV on Mn and 3 eV on W)", "program": "dft", "known_error": "On oxides and halides with a U in our tests, it told rightly whether a magnet has a net moment or is an antiferromagnet in 158 of 184, missed measured ordered moments by 0.3 μB on average, and gave an order to 10 of 11 that really have none. Its competing phases and elements may have used one too. Put on one zero, their energies agreed within 0.13 meV per atom in nine of ten, but about one magnetic run in fifty ended in another state."}, "notes": ["The moments are spins alone, and a site's is that within a sphere whose radius is about 0.4 of its atom's shortest bond.", "The values with spin–orbit coupling rest on a further run, with no atom moved and the spins started along c. All the others leave it out.", "In our tests on oxides of divalent Mn or Ni, the gap in r²SCAN with a U was mostly too narrow, by up to 1.8 eV."], "caution": "Some of these results are doubtful; see the notes after them.", "values": {"magnetic_order": "antiferromagnetic", "kind_of_order_is_decided_in_this_method": true, "net_moment_μB_per_formula_unit": 0.0, "site_moments_μB": {"Mn": [4.2, -4.2]}, "with_spin_orbit": {"sizes_of_spin_moments_μB": {"Mn": 4.19}}, "without_it_on_the_same_k_points": {"sizes_of_spin_moments_μB": {"Mn": 4.2}}, "list_of_orders": [{"order": "the ground state's order (spins opposed in all of the Mn–Mn pairs at 5.45 Å, none at 5.53 Å, all at 5.55 Å and none at 5.67 Å)", "energy_meV_per_magnetic_atom": -7.4}, {"order": "spins opposed in all of the Mn–Mn pairs at 5.45 Å, all at 5.53 Å, none at 5.55 Å and none at 5.67 Å", "energy_meV_per_magnetic_atom": -7.3}, {"order": "spins opposed in none of the Mn–Mn pairs at 5.45 Å, half at 5.53 Å, half at 5.55 Å and all at 5.67 Å", "energy_meV_per_magnetic_atom": -7.0}, {"order": "spins opposed in all of the Mn–Mn pairs at 5.45 Å, half at 5.53 Å, half at 5.55 Å and none at 5.67 Å", "energy_meV_per_magnetic_atom": -6.2}, {"order": "parallel spins", "energy_meV_per_magnetic_atom": 0}]}, "structure": {"cell": {"a": 5.446, "b": 5.668, "c": 9.487, "beta": 124.69}, "sites": [["Ca", "4e", 0.2319, 0.0572, 0.7468], ["Mn", "2a", 0, 0, 0], ["W", "2d", 0.5, 0, 0.5], ["O", "4e", 0.1656, 0.1862, 0.4521], ["O", "4e", 0.2611, 0.7186, 0.4415], ["O", "4e", 0.3673, 0.0386, 0.2651]], "relaxed_in": "r²SCAN+U (U = 1.7 eV on Mn and 3 eV on W)", "starting_structure": "a calculated one from the Materials Project"}, "measured": ["The measured magnetic order is antiferromagnetic, by neutron diffraction, on a polycrystal (from a paper on the web site doi.org).", "A real order can be non-collinear, or repeat over a longer distance than any of the few arrangements that are calculated."], "ground_state": {"method": "r²SCAN+U", "program": "dft", "energy_above_hull_meV_per_atom": 0}, "notes_on_the_results": {"notes": ["By their coarse meshes of k-points, the list's energies can be several meV off.", "Learned potentials relaxed some other structures of this formula and put them higher, and DFT didn't calculate them, so one may still be lower.", "Spins are opposed in all of the Mn–Mn pairs at 5.45 Å and in none at 5.53 Å. The spins form alternating (100) layers, 4.5 Å apart.", "This is the lowest state found from eight collinear starts. The list's distances and energies, per Mn, are from rougher runs with fewer k-points, on the structure relaxed from parallel spins. With the full k-points, and relaxed only where that promised a gain, this state lies 7.3 meV per Mn below parallel spins. Relaxing this order promised next to no gain, so its structure is the one to which the parallel start relaxed. The list leaves out further states, from −5.3 up."]}}